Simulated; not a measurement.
{"what": "One Ar atom of 50 eV hits a monolayer of WS₂, along the normal, as an ion from a plasma would", "aimed_at": "point 2 of an evenly scattered sequence", "series": "Other records change one of the energy, the projectile, the angle, the aim and the surface.", "method": "Born–Oppenheimer dynamics on r²SCAN forces from plane-wave PAW DFT in VASP, at a cutoff of 400 eV, with the PAW files S_GW, W_sv_GW and Ar_GW, the Γ point, Gaussian smearing of 0.08 eV and no dipole correction. Our script moved the atoms by velocity Verlet, with a varying time step. The slab was relaxed in r²SCAN, to forces of 0.01 eV/Å, and starts at rest, with no thermal or zero-point motion. The Ar arrives as a neutral atom with 50 eV far from the surface, and stands for an ion that has been neutralised on its way in. Atoms over 7.1 Å to the side of the first contact have a weak friction, which takes up what would have spread sideways, unless the projectile has touched them or they're off their sites. Spin-polarised states are tried as atoms come loose. They're also tried every 70 steps while a bond is broken. From 151 fs on, up to 32 more trials come every four steps while a recoil of B, C, N, O, S, Se, Mo or W that has been torn from its bonds has no moment, or has come back with a high spin (when a lower one is tried), and up to 20 of them every ten steps while a bond is broken and there's no spin. A torn recoil counts as loose. If a trial's state is lower, and the atom or group that gains the moment is loose, that gets the difference back as motion, having been pulled back by too high a state. Otherwise the difference is lost. Whatever comes clear of the slab is taken out of the cell, and its energy is corrected for the rest of its way by calculating it and the slab apart. The run ends 60 fs after the last atom had 1 eV or was on its way out, or at a limit of time or steps. It goes on for up to 510 fs after the hardest collision while a halogen, or a projectile heavier than He, is driven in and most of the energy is potential, since it may then rebound. This one first stopped at 314 fs, and was continued in case a displaced atom had been slow only at its turning point. If a bond has changed, or the slab has gained or lost an atom, it's then relaxed with its back held, which is a sudden quench. Any fall to another spin state that VASP made by itself, between trials, counts in the total's error.", "surface": "The sheet has the bulk crystal's lattice, and hangs free. For this impact it was repeated sideways, to 2.25 times the area. The cell is W₃₆S₇₂, over 313 Å², and 3.1 Å thick.", "known_errors": "This is one trajectory, and no yield or mean. The first collision changes smoothly with the aim and the energy, but what leaves and what damage stays can change wholly with a shift of a few tenths of an Å, as a real surface's vibrations would bring. The surface is undamaged, where one under a plasma is soon disordered. The electrons stay in their ground state, so an ion's neutralisation energy and any heating of the electrons are left out. Along the part of its path that lies no more than 1 Å outside the slab, Lindhard and Scharff's formula puts the projectile's loss to them at 2.2 eV (4% of its energy), which is only a rough guide for so slow an atom, and ignores the slab's gap, which should lessen it. The usual cells' sizes and frictions were tested with the learned potential NEP89 and a ZBL repulsion, on 780 impacts of Ar at 25 to 75 eV on 13 surfaces, against cells of about 800 to 1,500 atoms, which for the amorphous ones were wider but no deeper. The projectile's fate was the same in 97%, and the energy that it kept differed by a mean 0.4% of the impact's. Where either cell lost an atom off its top, both lost as many in about 70%. The counts of broken bonds differed by 28% of their mean. The sheet has no substrate, which would stiffen it, and could catch or send back what passes through. This sort of impact hasn't been checked against measurements.", "depths": "Depths count down from the host's top, which is the highest atom of its own elements in the slab at rest, outside any loose molecule, and are negative above that. Bonds are judged by distance.", "first_atoms_near_the_line_of_flight_in_r²SCAN": [{"atom": "S", "depth_Å": 0.0, "off_the_line_by_Å": 1.08, "bonded_to": "3 W", "its_shortest_bond_Å": 2.41, "Bader_charge_e": -0.7}, {"atom": "W", "depth_Å": 1.56, "off_the_line_by_Å": 1.12, "bonded_to": "6 S", "its_shortest_bond_Å": 2.41, "Bader_charge_e": 1.41}, {"atom": "S", "depth_Å": 3.13, "off_the_line_by_Å": 1.08, "bonded_to": "3 W", "its_shortest_bond_Å": 2.41, "Bader_charge_e": -0.7}], "the_hardest_collision": {"about": "The step with the greatest force on the projectile, before anything had left. Its potential energy counts from the slab at rest and the projectile far away, and is a single point in each method on r²SCAN's structures.", "fs": 32.0, "depth_Å": 0.3, "nearest_atom": "W", "distance_Å": 1.74, "r²SCAN_force_eV_per_Å": 37.7, "the_projectile's_kinetic_energy_eV": 9.78, "potential_energy_eV": {"r²SCAN": 32.54, "r²SCAN+rVV10": 32.33, "PBEsol": 30.7, "RPBE": 33.11}, "the_methods'_spread": "2.41 eV, which is 5% of the impact's energy", "potential_energy_in_tests_eV": {"r²SCAN with a cutoff of 600 eV": 32.47}}, "afterwards": {"about": "The slab was relaxed in r²SCAN to forces of 0.04 eV/Å, which can leave a few tenths of an eV of strain. The lasting energy is that of this slab, and of each atom or group that was taken out, relaxed and at rest, over the untouched slab's and the free projectile's. The other methods' are single points on r²SCAN's structures. One k-point couples the damage to its periodic images, so each method's value includes +0.02 eV, by which a shifted 2×2 mesh changes r²SCAN's on the same structures. Places are given less the layer's own drift and ripples.", "lasting_energy_eV (negative is downhill)": {"r²SCAN": 16.43, "r²SCAN+rVV10": 16.98, "PBEsol": 17.63, "RPBE": 14.46}, "methods_on_its_sign": "they agree", "starting_places_with_no_like_atom_within_1_Å": "3 S", "the_furthest_moves_of_over_1_Å": ["S from -2.57 0.89 0.00 to -4.14 3.57 1.89", "S from 0.60 0.89 -3.13 to 0.44 0.77 0.01"]}, "starting_structure": {"about": "36 atoms at and beneath the first contact, relaxed in r²SCAN. All places are in Cartesian Å, with x and y from the aim, and z from the host's top. The line of flight crosses x = y = 0 at z = 2.00.", "cell": [[-9.512, 16.475, 0.0], [-9.512, -16.475, 0.0], [0.0, 0.0, 17.1]], "r²SCAN_gap_on_these_k-points_eV": 2.03, "atoms": ["S 0.61 0.89 0.00", "S -0.98 -1.85 0.00", "S -2.57 0.89 0.00", "S 2.19 -1.85 0.00", "S -0.98 3.64 0.00", "S 3.78 0.89 0.00", "S 2.19 3.64 0.00", "S -4.15 -1.85 0.00", "S 0.61 -4.60 0.00", "S -2.57 -4.60 0.00", "S -4.15 3.64 0.00", "S 5.36 -1.85 0.00", "S -5.74 0.89 0.00", "S 3.78 -4.60 0.00", "W 0.60 -0.94 -1.56", "W -0.98 1.81 -1.56", "W -2.57 -0.94 -1.56", "W 2.19 1.81 -1.56", "W -0.98 -3.68 -1.56", "W 3.78 -0.94 -1.56", "W 2.19 -3.68 -1.56", "W -4.15 1.81 -1.56", "W 0.60 4.55 -1.56", "W -2.57 4.55 -1.56", "W -4.15 -3.68 -1.56", "W 5.36 1.81 -1.56", "W -5.74 -0.94 -1.56", "S 0.60 0.89 -3.13", "S -0.98 -1.85 -3.13", "S -2.57 0.89 -3.13", "S 2.19 -1.85 -3.13", "S -0.98 3.64 -3.13", "S 3.78 0.89 -3.13", "S 2.19 3.64 -3.13", "S -4.15 -1.85 -3.13", "S 0.60 -4.60 -3.13"]}, "run_times": ["r²SCAN relaxation in VASP (108 atoms): 1,420 s on 32 vCPUs (Intel Xeon).", "single points of a free atom or molecule in VASP, in several spin states (r²SCAN), 3 runs (1 atoms): 32 to 58 s each on 16 vCPUs (AMD EPYC, Intel Xeon).", "a leg of a r²SCAN trajectory in VASP, 13 runs (109 atoms): 3,193 to 12,529 s each on 32 vCPUs (AMD EPYC, Intel Xeon).", "r²SCAN relaxation in VASP, after an impact, 2 runs (106 atoms): 4,811 to 7,154 s each on 32 vCPUs (AMD EPYC).", "single points in VASP (r²SCAN, r²SCAN+rVV10, PBEsol, RPBE), 3 runs (106 to 109 atoms): 535 to 712 s each on 32 vCPUs (AMD EPYC, Intel Xeon).", "single points of a free atom or molecule in VASP, in several spin states (r²SCAN, r²SCAN+rVV10, PBEsol, RPBE), 2 runs (1 atoms): 54 to 68 s each on 16 vCPUs (AMD EPYC).", "single point in VASP (r²SCAN), 4 runs (106 to 109 atoms): 582 to 1,304 s each on 32 vCPUs (AMD EPYC, Intel Xeon).", "r²SCAN single point in VASP, with Bader's charges by critic2 (108 atoms): 315 s on 32 vCPUs (AMD EPYC)."]}